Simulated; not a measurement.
{"formula": "NaGa(CO3)2", "space_group": "R-3", "property": "effective masses", "method": {"name": "r²SCAN without spin–orbit coupling or phonons, as the bare bands' conductivity masses, averaged over each edge's carriers at 300 K", "program": "The DFT code and BoltzTraP2 26.3.1", "known_error": "We have no test on bands as narrow as its holes', whose masses depend strongly on the functional, and whose real carriers often hop as small polarons, while in our tests the electrons' masses of 12 semiconductors were 8% off HSE06's."}, "notes": ["A carrier's mass is the harmonic mean over directions.", "The distance to the next band is the least at one k-point, among the states within 0.1 eV of the edge.", "Values are capped at 50 mₑ. A heavier mass is only rough, and the interpolation's noise can make it far too light.", "Coordinates of k are in the reciprocal axes of the conventional cell.", "The remaining notes are on the crystal's structure and ground state.", "The gap in r²SCAN is typically 20 to 30% too narrow, by our tests."], "structure": {"cell": {"a": 4.681, "c": 15.915}, "sites": [["Na", "3a", 0, 0, 0], ["Ga", "3b", 0, 0, 0.5], ["C", "6c", 0, 0, 0.2368], ["O", "18f", 0.0354, 0.2902, 0.2385]], "relaxed_in": "r²SCAN", "starting_structure": "a calculated one, made by putting other elements into a structure from the Materials Project or the Crystallography Open Database and relaxing it with the learned potential PET-OMat"}, "values": {"electron_mass_mₑ": 0.92, "electron_masses_by_direction_mₑ": {"in the ab plane": 0.75, "along c": 1.7}, "electron_density_of_states_mass_mₑ": 0.97, "effective_density_of_conduction_states_at_300_K_per_cm3": 2.4e+19, "conduction_bottom_at": "zone-boundary point k = (0, 0, 1.5)", "distance_to_the_next_conduction_band_eV": 1.41, "hole_mass_mₑ": 5.9, "hole_masses_by_direction_mₑ": {"in the ab plane": 4.0, "along c": "over 50"}, "hole_density_of_states_mass_mₑ": 29, "effective_density_of_valence_states_at_300_K_per_cm3": 3.9e+21, "valence_top_at": "near k = (0.58, −0.4, 0.11)", "distance_to_the_next_valence_band_eV": 0.0}, "ground_state": {"method": "r²SCAN", "program": "dft", "energy_above_hull_meV_per_atom": 0, "magnetic_order": "none"}, "notes_on_the_results": {"notes": ["Holes, whose edge lies at a point near k = (0.58, −0.4, 0.11): 3.97 mₑ in the ab plane and 270 along c, with a harmonic mean of 5.91. Their density-of-states mass, with all bands and valleys, is 29.0 mₑ. At the edge's own wavevector, the next band lies 0.15 eV lower. Among the states within 0.1 eV of the edge, that vertical distance falls to zero."]}, "run_times": {"this_property": ["r²SCAN single point with band energies, 2 runs (10 atoms, 100 k-points): 4 s (bands at 1 k-point) and 8 s (bands at 114 k-points) on 4 vCPUs (AMD EPYC).", "r²SCAN single point with band energies, 4 runs (10 atoms, 100 k-points): from 6 s (bands at 294 k-points) to 9 s (bands at 320 k-points) on 16 vCPUs (Intel Xeon), summing to 27 s.", "BoltzTraP2, band interpolation and Boltzmann transport (10 atoms, 3 bands, 627 irreducible k-points): 9 s on 4 vCPUs (AMD EPYC).", "Together these used 8.6 vCPU-minutes."]}}